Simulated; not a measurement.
{"formula": "In3GaO6", "space_group": "R-3", "property": "lattice thermal conductivity", "of": {"temperature_K": 600}, "method": {"name": "the phonons' Boltzmann equation with three-phonon, four-phonon and isotope scattering, and wave-like tunnelling between branches, on forces from r²SCAN", "program": "The DFT code, phono3py 4.13 and FourPhonon 1.3, with our own scripts for the force constants", "known_error": "In our test of r²SCAN near 300 K on 7 crystals with such strongly damped phonons, it was typically a factor of 1.4 from the measured value, and mostly too low."}, "notes": ["In and Ga are ordered here on sites with like surroundings, over which a real sample may mix them at random. The conductivity is the ordered model's. Scattering by disorder is left out, so the disordered alloy's may be several times lower, above all where it mixes unlike masses.", "The conductivity is a mean over directions, for the perfect lattice as it is at 0 K, whether or not that survives to this temperature.", "The force constants were fitted to the forces in 70 randomly displaced supercells, with Born charges found by perturbation theory with r²SCAN.", "The strongest bonds set the cubic forces' share, which says little of a loosely held atom.", "The carriers' medians are weighted by the heat that each mode carries, and that of the free path needn't be the product of the other two. These medians follow whichever modes still carry the heat, so more scattering can raise them.", "Branches are counted from the lowest at each wavevector.", "The phonons' mesh has 375 wavevectors, and a listed mode's share of the heat is that of all its equivalent wavevectors together. The modes nearest Γ also stand for the longer waves that the mesh misses, so their shares, and those of the lowest frequencies, depend on the mesh.", "Tunnelling between branches is in the conductivity, and is left out of the shares of the heat and of the medians. Tunnelling isn't calculated again for any figure in grains, with one isotope or without four-phonon scattering.", "The grains' walls are taken to scatter every phonon.", "Wavevectors q are in the reciprocal axes of the conventional cell.", "The remaining notes are on the crystal's structure and ground state.", "The gap of an oxide of Zn, Cd, In or tetravalent Sn in r²SCAN is often half the real one."], "caution": "Some of these results are doubtful; see the notes after them.", "values": {"conductivity_W_per_m_K": 5.6, "conductivity_by_axis_W_per_m_K": {"a": 5.9, "b": 5.9, "c": 4.9}, "isotopically_pure_conductivity_W_per_m_K": 5.6, "conductivity_in_100_nm_grains_W_per_m_K": 3.8, "lattice_thermal_diffusivity_mm2_per_s": 1.8, "isochoric_heat_capacity_MJ_per_m3_K": 3.18, "heat_carriers": {"median_free_path_nm": 46, "median_speed_km_per_s": 3.1, "median_lifetime_ps": 12, "percent_of_heat_capacity_that_carries_half_the_heat": 0.42}, "frequency_below_which_heat_is_carried_cm-1": {"50%": 60, "90%": 139}, "percent_of_heat_by_frequency_cm-1": {"0 to 20": 5, "20 to 40": 25, "40 to 60": 20, "60 to 80": 22, "80 to 100": 10, "100 to 120": 5, "120 to 140": 3, "140 to 160": 3, "160 to 180": 2, "180 to 200": 1, "over 200": 4}, "percent_of_heat_by_branch": {"1": 23, "2": 33, "3": 25, "4": 3, "5": 2, "6": 1, "7 to 60": 13}, "modes_that_carry_the_most_heat": [{"branch": 2, "at": "q = (1/5, 0, 0)", "equivalent_wavevectors": 6, "frequency_cm-1": 32, "speed_km_per_s": 3.7, "lifetime_ps": 56, "percent_of_heat": 8.4}, {"branch": 3, "at": "q = (1/5, 0, 0)", "equivalent_wavevectors": 6, "frequency_cm-1": 55, "speed_km_per_s": 6.3, "lifetime_ps": 17, "percent_of_heat": 7.5}, {"branch": 3, "at": "q = (0, 1/5, 1/5)", "equivalent_wavevectors": 6, "frequency_cm-1": 68, "speed_km_per_s": 6.2, "lifetime_ps": 15, "percent_of_heat": 5.1}, {"branch": 3, "at": "q = (1/5, 0, 1/5)", "equivalent_wavevectors": 6, "frequency_cm-1": 65, "speed_km_per_s": 6.0, "lifetime_ps": 11, "percent_of_heat": 3.4}, {"branch": 1, "at": "q = (1/5, 0, 0)", "equivalent_wavevectors": 6, "frequency_cm-1": 25, "speed_km_per_s": 2.9, "lifetime_ps": 33, "percent_of_heat": 3.1}, {"branch": 2, "at": "q = (1/5, 0, 1/5)", "equivalent_wavevectors": 6, "frequency_cm-1": 37, "speed_km_per_s": 3.6, "lifetime_ps": 24, "percent_of_heat": 2.9}, {"branch": 1, "at": "q = (0, 0, 1/5)", "equivalent_wavevectors": 2, "frequency_cm-1": 20, "speed_km_per_s": 3.1, "lifetime_ps": 100, "percent_of_heat": 2.6}, {"branch": 2, "at": "q = (0, 0, 1/5)", "equivalent_wavevectors": 2, "frequency_cm-1": 20, "speed_km_per_s": 3.1, "lifetime_ps": 100, "percent_of_heat": 2.6}], "heat_capacity_weighted_anharmonic_linewidth_percent_of_frequency": 4.5, "cubic_forces_at_classical_thermal_displacements_percent_of_harmonic": 21, "four_phonon_percent_of_heat_carrying_phonons_scattering": 6, "tunnelling_percent_of_conductivity": 15}, "structure": {"cell": {"a": 8.94, "c": 10.578}, "sites": [["In", "18f", 0.0426, 0.2667, 0.2067], ["Ga", "3a", 0, 0, 0], ["Ga", "3b", 0, 0, 0.5], ["O", "18f", 0.0241, 0.2036, 0.4026], ["O", "18f", 0.0268, 0.185, 0.883]], "relaxed_in": "r²SCAN", "starting_structure": "a calculated one from the Alexandria database"}, "ground_state": {"method": "r²SCAN", "program": "dft", "energy_above_hull_meV_per_atom": 20, "magnetic_order": "none"}, "notes_on_the_results": {"notes": ["The conductivity would be 6% higher without four-phonon scattering, and unchanged in the relaxation-time approximation.", "Our own correction for the longest sound waves, which phono3py's mesh samples poorly, gives 16% of the conductivity.", "At 600 K its phonons are strongly damped. Heat then also shifts their frequencies, which is left out, and can change the value by a third or more.", "A separate calculation of its harmonic spectrum, by frozen waves, found no imaginary mode at its own wavevectors."]}, "run_times": {"this_property": ["Drawing of randomly displaced supercells: 3 s on 4 vCPUs (Intel Xeon).", "r²SCAN single point, 68 runs: from 6 s (80 atoms, 4 k-points) to 36 s (80 atoms, 2×2×2 k-mesh) on 16 vCPUs, summing to 14 min.", "r²SCAN single point, 6 runs (60 atoms, 4 k-points): 13 to 15 s each on 4 vCPUs (AMD EPYC), summing to 86 s.", "r²SCAN DFPT permittivity and Born charges with their ground state (20 atoms, 54 k-points, 54-point k-mesh for the density and further k-points of its own for the field's response): 44 s on 16 vCPUs (AMD EPYC).", "phono3py and FourPhonon, phonon Boltzmann transport with three-phonon scattering and randomly sampled four-phonon processes, after a fit of force constants to given forces (20 atoms, 375 three-phonon q-points): 4.8 min on 16 vCPUs (AMD EPYC).", "Together these used 5.2 vCPU-hours."]}}